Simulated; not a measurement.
{"formula": "Bi7Ir3O18", "space_group": "Cm", "property": "relaxed structure and formation energy", "method": {"name": "r²SCAN", "program": "dft", "known_error": "On oxides and halides in our tests, it missed measured formation enthalpies by 0.07 eV per atom and volumes by 1% on average. Its competing phases and elements may have used any of our builds. Put on one zero, their energies agreed within 0.13 meV per atom in nine of ten, but about one magnetic run in fifty ended in another state."}, "notes": ["The values with spin–orbit coupling rest on a further run, with no atom moved and the spins started along c. All the others leave it out. In our tests on four compounds of Pb, formation energies lay 0.12 eV per atom below measured enthalpies on average without the coupling, and 0.03 below with it.", "The hull is built from a list of measured and predicted phases of these elements, in the same method. Most of those were relaxed by a learned potential and then loosely by DFT, which in a few left the potential's cell as it was.", "In our tests the cohesive energies of 22 transition metals missed by 0.4 eV per atom on average, and a compound carries its elements' errors in proportion.", "Without spin–orbit coupling, which lowers free atoms of Tl, Pb, Bi and Po, the cohesive energy is too high.", "The states at the Fermi level are averaged over about 0.1 eV.", "A label such as Bi1 counts that element's sites, in the structure's order.", "The formation energy is relative to rhombohedral Bi, fcc Ir and O₂ molecules.", "Our list of phases has no other structure of this formula, so none was compared.", "Without a U, r²SCAN can turn an insulating oxide or halide with moments into a metal.", "The magnetic orders were compared without spin–orbit coupling, which is strong on Ir, and can change which is lowest.", "r²SCAN can give a metal moments that are too large, or that the real one lacks, and can choose the wrong order."], "values": {"formation_energy_eV_per_atom": -1.129, "energy_above_hull_meV_per_atom": 15, "cohesive_energy_eV_per_atom": 4.29, "band_gap_eV": 0.0, "states_at_fermi_level_per_eV_per_atom": 0.16, "unenhanced_sommerfeld_coefficient_mJ_per_K2_per_mol_of_atoms": 0.38, "density_g_per_cm3": 9.9, "volume_Å3_per_atom": 13.95, "magnetic_order": "antiferromagnetic", "kind_of_order_is_decided_in_this_method": true, "net_moment_μB_per_formula_unit": 0.0, "formation_energy_with_spin_orbit_eV_per_atom": -1.022, "band_gap_with_spin_orbit_eV": 0.0, "states_at_fermi_level_with_spin_orbit_per_eV_per_atom": 0.22, "dimensions_of_bonding": 3, "is_polar": true, "nearest_neighbours_Å": {"Ir–O": 1.85, "Bi–O": 2.1}, "neighbours": {"Bi1, Bi7 and Bi8": "7 O at 2.19 to 2.66 Å", "Bi2": "7 O (6 at 2.24 to 2.41 and 1 at 2.72 Å)", "Bi3 and Bi6": "7 O (6 at 2.21 to 2.50 and 1 at 2.83 Å)", "Bi4 and Bi5": "6 O at 2.10 to 2.50 Å", "Bi9 and Bi10": "6 O at 2.10 to 2.41 Å and 1 Bi at 3.35 Å", "Bi11": "7 O (6 at 2.34 to 2.58 and 1 at 2.97 Å) [1 more O at 3.15 Å]", "Bi12": "6 O at 2.31 to 2.59 Å", "Ir1, Ir2 and Ir3": "6 O at 1.85 to 2.02 Å [IrO₆ octahedron, angles 79 to 102°]", "O1, O3, O8 and O10": "4 Bi at 2.19 to 2.51 Å", "O2 and O9": "2 Ir at 1.98 to 2.00 Å (141 to 143° apart) and 2 Bi at 2.53 to 2.72 Å", "O4 and O7": "4 Bi at 2.10 to 2.50 Å", "O5 and O6": "2 Ir at 2.01 Å (139 to 140° apart) and 2 Bi (1 at 2.50 and 1 at 2.83 Å)", "O11 and O14": "4 Bi (2 at 2.10 to 2.25 and 2 at 2.58 to 2.59 Å, the nearest two 128 to 129° apart)", "O12 and O13": "2 Ir at 1.98 Å (142 to 143° apart) and 1 Bi at 2.35 Å", "O15, O16, O17, O21 and O23": "1 Ir at 1.94 to 1.97 Å and 2 Bi at 2.26 to 2.41 Å", "O18": "1 Ir at 1.98 Å and 3 Bi (1 at 2.26, 1 at 2.40 and 1 at 2.97 Å)", "O19, O20, O24 and O25": "1 Ir at 1.95 to 2.02 Å and 3 Bi at 2.31 to 2.48 Å", "O22": "2 Ir at 1.85 and 1.87 Å (165° apart)"}, "shortest_distances_of_other_pairs_Å": {"Bi–Ir": 3.42, "Ir–Ir": 3.69}, "lowest_mixture_of_other_formulas": [{"formula": "Bi3IrO7", "space_group": "P-1", "share_of_atoms": 0.786, "formation_energy_eV_per_atom": -1.172, "structure_is_by_analogy": true}, {"formula": "Bi3Ir3O11", "space_group": "Pn-3", "share_of_atoms": 0.202, "formation_energy_eV_per_atom": -1.102, "structure_is_from": "the Materials Project"}, {"formula": "O2", "space_group": "C2/m", "share_of_atoms": 0.012, "formation_energy_eV_per_atom": -0.028, "structure_is_from": "the Materials Project"}], "energy_above_that_mixture_meV_per_atom": 15}, "structure": {"cell": {"a": 31.834, "b": 7.519, "c": 6.56, "beta": 95.74}, "sites": [["Bi", "2a", 0, 0, 0], ["Bi", "2a", 0.0871, 0, 0.6315], ["Bi", "2a", 0.1929, 0, 0.3711], ["Bi", "2a", 0.2862, 0, 0.036], ["Bi", "2a", 0.3871, 0, 0.3214], ["Bi", "2a", 0.4813, 0, 0.9791], ["Bi", "2a", 0.5877, 0, 0.7146], ["Bi", "2a", 0.6737, 0, 0.3513], ["Bi", "2a", 0.7837, 0, 0.139], ["Bi", "2a", 0.8895, 0, 0.2157], ["Bi", "4b", 0.1927, 0.2495, 0.8533], ["Bi", "4b", 0.4799, 0.2493, 0.5028], ["Ir", "4b", 0.0878, 0.2494, 0.1696], ["Ir", "4b", 0.2801, 0.2506, 0.5858], ["Ir", "4b", 0.3933, 0.251, 0.7713], ["O", "2a", 0.0179, 0, 0.6676], ["O", "2a", 0.0714, 0, 0.2163], ["O", "2a", 0.1632, 0, 0.6665], ["O", "2a", 0.2202, 0, 0.0344], ["O", "2a", 0.2654, 0, 0.6583], ["O", "2a", 0.4077, 0, 0.6986], ["O", "2a", 0.4531, 0, 0.3219], ["O", "2a", 0.5085, 0, 0.6817], ["O", "2a", 0.6051, 0, 0.1195], ["O", "2a", 0.6561, 0, 0.6962], ["O", "2a", 0.717, 0, 0.106], ["O", "2a", 0.7873, 0, 0.4987], ["O", "2a", 0.8853, 0, 0.8561], ["O", "2a", 0.9559, 0, 0.2466], ["O", "4b", 0.0269, 0.2867, 0.1036], ["O", "4b", 0.0821, 0.2836, 0.4584], ["O", "4b", 0.0949, 0.2163, 0.8802], ["O", "4b", 0.1492, 0.2132, 0.2311], ["O", "4b", 0.2191, 0.2817, 0.5333], ["O", "4b", 0.2661, 0.2836, 0.8766], ["O", "4b", 0.2843, 0.2138, 0.2918], ["O", "4b", 0.3366, 0.2184, 0.6764], ["O", "4b", 0.3892, 0.2144, 0.064], ["O", "4b", 0.4075, 0.2836, 0.4803], ["O", "4b", 0.4546, 0.282, 0.8222]], "relaxed_in": "r²SCAN", "before_relaxation": {"source": "a guess, made by putting other elements into another crystal's structure, and relaxing or resizing it with learned potentials", "space_group": "Cm", "cell": {"a": 31.798, "b": 7.504, "c": 6.583, "beta": 95.58}, "sites": [["Bi", "2a", 0, 0, 0], ["Bi", "2a", 0.0874, 0, 0.6303], ["Bi", "2a", 0.1923, 0, 0.3736], ["Bi", "2a", 0.2862, 0, 0.0461], ["Bi", "2a", 0.3869, 0, 0.308], ["Bi", "2a", 0.4831, 0, 0.9806], ["Bi", "2a", 0.5878, 0, 0.7085], ["Bi", "2a", 0.6745, 0, 0.3545], ["Bi", "2a", 0.7835, 0, 0.1362], ["Bi", "2a", 0.8898, 0, 0.2158], ["Bi", "4b", 0.1917, 0.2493, 0.8604], ["Bi", "4b", 0.4799, 0.2498, 0.5003], ["Ir", "4b", 0.0887, 0.2497, 0.1666], ["Ir", "4b", 0.2801, 0.2507, 0.5872], ["Ir", "4b", 0.3929, 0.2499, 0.7683], ["O", "2a", 0.0175, 0, 0.6672], ["O", "2a", 0.0721, 0, 0.216], ["O", "2a", 0.1619, 0, 0.6708], ["O", "2a", 0.2201, 0, 0.045], ["O", "2a", 0.2648, 0, 0.6514], ["O", "2a", 0.4077, 0, 0.7013], ["O", "2a", 0.4532, 0, 0.3161], ["O", "2a", 0.5096, 0, 0.6798], ["O", "2a", 0.6052, 0, 0.1138], ["O", "2a", 0.657, 0, 0.6991], ["O", "2a", 0.7164, 0, 0.1061], ["O", "2a", 0.787, 0, 0.499], ["O", "2a", 0.8862, 0, 0.8576], ["O", "2a", 0.9566, 0, 0.249], ["O", "4b", 0.0272, 0.286, 0.1098], ["O", "4b", 0.0855, 0.2853, 0.4567], ["O", "4b", 0.0952, 0.2152, 0.8773], ["O", "4b", 0.1504, 0.2138, 0.2211], ["O", "4b", 0.2199, 0.2819, 0.5333], ["O", "4b", 0.2661, 0.2842, 0.8787], ["O", "4b", 0.2844, 0.2127, 0.2947], ["O", "4b", 0.3364, 0.2215, 0.6785], ["O", "4b", 0.3892, 0.213, 0.0618], ["O", "4b", 0.4072, 0.284, 0.4779], ["O", "4b", 0.4536, 0.2804, 0.8201]]}}, "notes_on_the_results": {"notes": ["DFT reaches this structure both by itself and after a learned potential has taken the relaxation's first steps. No distortion of lower symmetry was looked for, except any that an order of spins or orbitals brings, so the crystal may be unstable against one.", "Through its 6 to 7 O, each Bi shares edges with 2 to 8 Bi and 1 to 2 Ir, and corners with 1 to 7 Bi and 0 to 2 Ir. Through its 6 O, Ir1 shares edges with 4 Bi, and corners with 5 Bi and 2 Ir (Ir–O–Ir 141 to 143°). Through their 6 O, Ir2 and Ir3 each share edges with 4 Bi, and corners with 3 Bi and 3 Ir (Ir–O–Ir 139 to 165°).", "The relaxed crystal is itself among the listed phases, one built by analogy with a form of Bi₇Ta₃O₁₈."]}, "run_times": {"relaxation_and_ground_state": ["The learned potential PET-MAD, first guess at the structure, which DFT may not use (56 atoms): 22 s on 4 vCPUs (Intel Xeon).", "r²SCAN single point, 65 runs: from 33 s (56 atoms, 35 k-points, light settings) to 14 min (112 atoms, 30 k-points, spin-polarised, light settings) on 16 vCPUs (AMD EPYC), summing to 2.8 h.", "r²SCAN single point (112 atoms, 60 k-points, spin-polarised): 5.7 min on 32 vCPUs (AMD EPYC).", "r²SCAN relaxation, 10 runs (spin-polarised): from 2.2 min (56 atoms, 25 k-points, 7 steps) to 22 min (112 atoms, 30 k-points, 10 steps) on 16 vCPUs (AMD EPYC), summing to 1.9 h.", "r²SCAN single point, 6 runs (spin-polarised, light settings): from 3.5 min (56 atoms, 35 k-points) to 52 min (112 atoms, 30 k-points) on 16 vCPUs (AMD EPYC), summing to 94 min.", "r²SCAN single point with band energies (112 atoms, 60 k-points, bands at 68 k-points, spin-polarised): 11 min on 32 vCPUs (AMD EPYC).", "r²SCAN single point with density of states (112 atoms, 18 k-points, 144-point k-mesh for the density of states, spin-polarised): 9.1 min on 16 vCPUs (AMD EPYC).", "r²SCAN+SOC single point with density of states (112 atoms, 18 k-points, 144-point k-mesh for the density of states): 6.1 h on 32 vCPUs (AMD EPYC).", "Together these used 306 vCPU-hours."]}}